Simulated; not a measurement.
{"material": "WS₂ on Mo₀.₂₅W₀.₇₅Te₂", "family": "stacked monolayers of transition-metal dichalcogenides", "design": {"first": "Mo0.25W0.75Te2", "second": "WS2"}, "what": "The band offsets of one monolayer on another. The barrier for an electron is the second sheet's conduction edge less the first's, and for a hole the first's valence edge less the second's. Where a sheet's two faces are of different elements, the one named last faces the other sheet. A polar sheet's free structure may be given either way up. No sheet's stability was tested. Structures are Cartesian, in Å.", "method": "Each free sheet is relaxed in r²SCAN+rVV10 within its structure type, after a rough relaxation in PBEsol. Its band edges against the vacuum are HSE06's, with r²SCAN's shift by spin–orbit coupling. A slightly strained common cell, relaxed in r²SCAN+rVV10, adds the dipole that joining makes. It stands for a twisted or incommensurate stack, on which the spacing and binding depend. The sheets' mixing of states and screening of each other are left out, as are excitons, and an alloy is one ordered cell. All is in VASP, without spin polarisation.", "check_against_measurements": {"summary": "Five measured barriers for electrons, all between dichalcogenides of Mo, W or Pt, were missed by 0.07 eV on average, and the difference between two that share a sheet by 0.13 eV, against 0.29 for predicting no change. Three are differences of excitons' energies that neglect their binding, so are probably too small (Baranowski 2017, Catanzaro 2023, Zhao 2024), one is converted from a valence offset (Li 2021, with Goryca 2019's gaps), and the only one from tunnelling spectra was missed by 0.26 eV (Zhang 2025). No polar sheet, no sheet of Zr, Hf or Pd, and no gap or binding energy was checked.", "properties": {"barrier for electrons": {"bar": "missed, with only five measured junctions and four independent changes, where it asks for six of each (their error in a change was 0.13 eV, against 0.29 for predicting none)", "least_change_taken_as_resolved": "0.3 eV"}}, "failed": {"barrier for holes": "an error in a change of 1.12 eV, against a bar of 0.35 and 1.07 for predicting no change, mostly through three doubtful measurements among nine"}}, "warnings": ["The telluride alloy is in its prismatic form. Grown crystals with over about 8% of W are distorted semimetals instead (Rhodes et al., arXiv:1610.02480)."], "caution": "Some of these results are doubtful; see the notes after them.", "first": {"name": "Mo0.25W0.75Te2", "formula": "MoW3Te8", "structure_type": "trigonal prisms, with the metals ordered in a 2×2 cell", "edges_against_the_facing_vacuum_eV": {"r2SCAN": {"valence": -4.885, "conduction": -3.723}, "HSE06": {"valence": -5.062, "conduction": -3.582}, "HSE06_with_spin_orbit_shift": {"valence": -4.825, "conduction": -3.601}}, "edges_in_this_cell's_zone": ["K", "K"], "gap_eV": 1.223, "least_direct_gap_eV": 1.223, "vacuum_rise_from_far_to_facing_side_eV": -0.0, "before_relaxing": {"symbols": ["Te", "Mo", "Te", "Te", "W", "Te", "Te", "W", "Te", "Te", "W", "Te"], "cell": [[7.1788, 0.0, 0.0], [-3.5894, 6.217023, 0.0], [0.0, 0.0, 17.58497]], "positions": [[0.0, 2.072341, 7.0], [0.0, 0.0, 8.792485], [0.0, 2.072341, 10.58497], [-1.7947, 5.180853, 7.0], [-1.7947, 3.108512, 8.792485], [-1.7947, 5.180853, 10.58497], [3.5894, 2.072341, 7.0], [3.5894, 0.0, 8.792485], [3.5894, 2.072341, 10.58497], [1.7947, 5.180853, 7.0], [1.7947, 3.108512, 8.792485], [1.7947, 5.180853, 10.58497]]}, "relaxed": {"symbols": ["Te", "Mo", "Te", "Te", "W", "Te", "Te", "W", "Te", "Te", "W", "Te"], "cell": [[7.085691, 0.0, 0.0], [-3.542846, 6.136389, 0.0], [0.0, 0.0, 17.596653]], "positions": [[-0.0, 2.044153, 7.0], [-0.0, 0.0, 8.798326], [-0.0, 2.044153, 10.596653], [-1.772557, 5.114312, 7.0], [-1.767593, 3.070406, 8.798326], [-1.772557, 5.114312, 10.596653], [3.542846, 2.045463, 7.002985], [-0.0, 6.131966, 8.798326], [3.542846, 2.045463, 10.593668], [1.772557, 5.114312, 7.0], [1.767593, 3.070406, 8.798326], [1.772557, 5.114312, 10.596653]]}}, "second": {"name": "WS2", "formula": "WS2", "structure_type": "trigonal prisms, like MoS₂", "edges_against_the_facing_vacuum_eV": {"r2SCAN": {"valence": -5.894, "conduction": -3.929}, "HSE06": {"valence": -6.093, "conduction": -3.777}, "HSE06_with_spin_orbit_shift": {"valence": -5.878, "conduction": -3.834}}, "edges_in_this_cell's_zone": ["K", "K"], "gap_eV": 2.044, "least_direct_gap_eV": 2.044, "vacuum_rise_from_far_to_facing_side_eV": -0.0, "before_relaxing": {"symbols": ["S", "W", "S"], "cell": [[3.1702, 0.0, 0.0], [-1.5851, 2.745474, 0.0], [0.0, 0.0, 17.166287]], "positions": [[0.0, 1.830316, 7.0], [0.0, 0.0, 8.583144], [0.0, 1.830316, 10.166287]]}, "relaxed": {"symbols": ["S", "W", "S"], "cell": [[3.173337, 0.0, 0.0], [-1.586668, 2.74819, 0.0], [0.0, 0.0, 17.126216]], "positions": [[-0.0, 1.832127, 7.0], [-0.0, 0.0, 8.563108], [-0.0, 1.832127, 10.126216]]}}, "alignment": "type II, with electrons in WS₂ and holes in Mo₀.₂₅W₀.₇₅Te₂, 1.05 eV apart", "barriers_from_first_into_second_eV": {"electron": -0.174, "hole": 0.995}, "stack": {"principal_strains": [[0.0173, 0.0173], [-0.0164, -0.0164]], "spacing_A": 3.657, "rigid_binding_meV_per_A2": 17.59, "rise_of_second_sheet_by_the_dipole_eV": 0.059, "before_relaxing": {"symbols": ["Te", "Mo", "Te", "Te", "W", "Te", "Te", "W", "Te", "Te", "W", "Te", "Te", "Mo", "Te", "Te", "W", "Te", "Te", "W", "Te", "Te", "W", "Te", "Te", "Mo", "Te", "Te", "W", "Te", "Te", "W", "Te", "Te", "W", "Te", "S", "W", "S", "S", "W", "S", "S", "W", "S", "S", "W", "S", "S", "W", "S", "S", "W", "S", "S", "W", "S", "S", "W", "S", "S", "W", "S", "S", "W", "S", "S", "W", "S", "S", "W", "S", "S", "W", "S", "S", "W", "S", "S", "W", "S", "S", "W", "S"], "cell": [[12.484833, 0.0, 0.0], [-6.242416, 10.812183, 0.0], [0.0, 0.0, 24.214869]], "positions": [[2.079473, 7.208122, 7.0], [0.0, 7.208122, 8.798326], [2.079473, 7.208122, 10.596653], [5.20268, 9.011306, 7.0], [3.123459, 9.006256, 8.798326], [5.20268, 9.011306, 10.596653], [2.080806, 3.60406, 7.002985], [6.237917, 7.208122, 8.798326], [2.080806, 3.60406, 10.593668], [5.20268, 5.404937, 7.0], [3.123458, 5.409987, 8.798326], [5.20268, 5.404937, 10.596653], [2.079473, -0.0, 7.0], [0.0, 0.0, 8.798326], [2.079473, -0.0, 10.596653], [5.20268, 1.803184, 7.0], [3.123458, 1.798134, 8.798326], [5.20268, 1.803184, 10.596653], [-4.16161, 7.208121, 7.002985], [6.237917, -1e-06, 8.798326], [-4.16161, 7.208121, 10.593668], [-1.039736, 9.008998, 7.0], [-3.118958, 9.014048, 8.798326], [-1.039736, 9.008998, 10.596653], [8.321889, 3.604061, 7.0], [6.242417, 3.604061, 8.798326], [8.321889, 3.604061, 10.596653], [-1.039737, 5.407245, 7.0], [-3.118958, 5.402195, 8.798326], [-1.039737, 5.407245, 10.596653], [8.323222, -1e-06, 7.002985], [-0.004499, 3.604061, 8.798326], [8.323222, -1e-06, 10.593668], [-1.039737, 1.800876, 7.0], [9.365874, 1.805926, 8.798326], [-1.039737, 1.800876, 10.596653], [-2.811207, 7.378122, 17.214869], [-4.371812, 8.279137, 15.651761], [-2.811207, 7.378122, 14.088653], [0.310001, 7.378122, 17.214869], [-1.250604, 8.279137, 15.651761], [0.310001, 7.378122, 14.088653], [3.431209, 7.378122, 17.214869], [1.870605, 8.279137, 15.651761], [3.431209, 7.378122, 14.088653], [6.552417, 7.378122, 17.214869], [4.991813, 8.279137, 15.651761], [6.552417, 7.378122, 14.088653], [-1.250603, 4.675076, 17.214869], [-2.811208, 5.576092, 15.651761], [-1.250603, 4.675076, 14.088653], [1.870605, 4.675076, 17.214869], [0.31, 5.576092, 15.651761], [1.870605, 4.675076, 14.088653], [4.991813, 4.675076, 17.214869], [3.431209, 5.576092, 15.651761], [4.991813, 4.675076, 14.088653], [8.113021, 4.675076, 17.214869], [6.552417, 5.576092, 15.651761], [8.113021, 4.675076, 14.088653], [0.310001, 1.972031, 17.214869], [-1.250604, 2.873046, 15.651761], [0.310001, 1.972031, 14.088653], [3.431209, 1.972031, 17.214869], [1.870604, 2.873046, 15.651761], [3.431209, 1.972031, 14.088653], [6.552417, 1.972031, 17.214869], [4.991812, 2.873046, 15.651761], [6.552417, 1.972031, 14.088653], [9.673625, 1.972031, 17.214869], [8.113021, 2.873046, 15.651761], [9.673625, 1.972031, 14.088653], [-4.371811, 10.081168, 17.214869], [0.31, 0.17, 15.651761], [-4.371811, 10.081168, 14.088653], [-1.250603, 10.081168, 17.214869], [3.431208, 0.17, 15.651761], [-1.250603, 10.081168, 14.088653], [1.870605, 10.081168, 17.214869], [6.552416, 0.17, 15.651761], [1.870605, 10.081168, 14.088653], [4.991813, 10.081168, 17.214869], [9.673625, 0.17, 15.651761], [4.991813, 10.081168, 14.088653]]}, "relaxed": {"symbols": ["Te", "Mo", "Te", "Te", "W", "Te", "Te", "W", "Te", "Te", "W", "Te", "Te", "Mo", "Te", "Te", "W", "Te", "Te", "W", "Te", "Te", "W", "Te", "Te", "Mo", "Te", "Te", "W", "Te", "Te", "W", "Te", "Te", "W", "Te", "S", "W", "S", "S", "W", "S", "S", "W", "S", "S", "W", "S", "S", "W", "S", "S", "W", "S", "S", "W", "S", "S", "W", "S", "S", "W", "S", "S", "W", "S", "S", "W", "S", "S", "W", "S", "S", "W", "S", "S", "W", "S", "S", "W", "S", "S", "W", "S"], "cell": [[12.484833, 0.0, 0.0], [-6.242416, 10.812183, 0.0], [0.0, 0.0, 24.377105]], "positions": [[2.080932, 7.207924, 7.000317], [0.000498, 7.20829, 8.775017], [2.077445, 7.207681, 10.557593], [5.201802, 9.010505, 7.0001], [3.123987, 9.004756, 8.778047], [5.203364, 9.005627, 10.556357], [2.080513, 3.604296, 7.00412], [6.237471, 7.208364, 8.774779], [2.082136, 3.599437, 10.552369], [5.20194, 5.405152, 7.00013], [3.12337, 5.410818, 8.778774], [5.203899, 5.410635, 10.553493], [2.080349, -0.000671, 7.0], [-0.000572, -0.000211, 8.778392], [2.082449, 0.004592, 10.553275], [5.202698, 1.802113, 7.000326], [3.124393, 1.797506, 8.774779], [5.198928, 1.801599, 10.557603], [-4.16106, 7.207862, 7.004221], [-0.006157, 10.811868, 8.778762], [-4.164718, 7.207614, 10.55355], [-1.040535, 9.009975, 7.000269], [-3.118373, 9.014269, 8.778158], [-1.038956, 9.00523, 10.55638], [8.322576, 3.604208, 7.000276], [6.242447, 3.603449, 8.778438], [8.324498, 3.59934, 10.556442], [-1.040463, 5.405794, 7.000117], [-3.118989, 5.400994, 8.778776], [-1.038401, 5.41092, 10.553338], [2.080498, 10.811566, 7.003992], [-0.005524, 3.603503, 8.778135], [2.082588, 10.816751, 10.549489], [11.445052, 1.801637, 7.000177], [9.366865, 1.80686, 8.774789], [11.441389, 1.801403, 10.557466], [-2.810773, 7.378286, 17.37666], [-4.372062, 8.277291, 15.795818], [-2.808917, 7.379196, 14.211109], [0.309916, 7.37828, 17.37642], [-1.250323, 8.280822, 15.794388], [0.308647, 7.378164, 14.207778], [3.431621, 7.378289, 17.376665], [1.870391, 8.277273, 15.795716], [3.433564, 7.379196, 14.211029], [6.552324, 7.378269, 17.37645], [4.992089, 8.28077, 15.794451], [6.551065, 7.378182, 14.207743], [-1.250583, 4.674673, 17.377086], [-2.81115, 5.576688, 15.795732], [-1.251144, 4.670223, 14.217238], [1.870589, 4.676129, 17.376821], [0.309692, 5.576362, 15.795537], [1.870078, 4.679019, 14.212541], [4.991823, 4.674664, 17.377092], [3.43129, 5.576734, 15.795615], [4.991284, 4.670248, 14.217312], [8.113011, 4.676111, 17.376853], [6.552125, 5.576359, 15.795602], [8.112505, 4.679026, 14.212707], [0.310411, 1.972191, 17.376691], [-1.250839, 2.871181, 15.795794], [0.312325, 1.973153, 14.211258], [3.431134, 1.97218, 17.376455], [1.870884, 2.87469, 15.794458], [3.429825, 1.972045, 14.20776], [6.552835, 1.972192, 17.376682], [4.991575, 2.871188, 15.795788], [6.554754, 1.97315, 14.21125], [9.673534, 1.97219, 17.376451], [8.113294, 2.874677, 15.794468], [9.67231, 1.972071, 14.207737], [-4.371802, 10.080768, 17.377105], [0.310052, 0.170608, 15.795747], [-4.372329, 10.076361, 14.217321], [-1.250614, 10.082193, 17.376839], [3.430921, 0.170273, 15.795576], [-1.251177, 10.085176, 14.212513], [1.870614, 10.080747, 17.377048], [6.552465, 0.170605, 15.795684], [1.870126, 10.076411, 14.217117], [4.991807, 10.082201, 17.376861], [9.673362, 0.170294, 15.795596], [4.991326, 10.085105, 14.21273]]}}, "notes_on_the_results": {"warnings": ["One barrier is too near zero for this method to settle the type of alignment."]}, "run_times": ["r²SCAN+rVV10 relaxation of a free sheet in VASP, on 5×5 k-points (12 atoms): 1,601 s on 16 vCPUs (AMD EPYC).", "r²SCAN and HSE06 bands of a free sheet in VASP, on 6×6 k-points (12 atoms): 385 s on 60 vCPUs (Intel Xeon).", "r²SCAN bands of a free sheet with spin–orbit coupling in VASP, on 6×6 k-points (12 atoms): 180 s on 60 vCPUs (Intel Xeon).", "r²SCAN+rVV10 relaxation of a free sheet in VASP, on 10×10 k-points (3 atoms): 177 s on 16 vCPUs (AMD EPYC).", "r²SCAN and HSE06 bands of a free sheet in VASP, on 18×18 k-points (3 atoms): 328 s on 16 vCPUs (AMD EPYC).", "r²SCAN bands of a free sheet with spin–orbit coupling in VASP, on 36×36 k-points (3 atoms): 400 s on 16 vCPUs (AMD EPYC).", "r²SCAN+rVV10 search for the stack's spacing in VASP, on 2×2 k-points (84 atoms): 2,389 s on 60 vCPUs (AMD EPYC).", "r²SCAN+rVV10 relaxation of the stack in VASP, on 2×2 k-points (84 atoms): 1,993 s on 60 vCPUs (AMD EPYC).", "r²SCAN+rVV10 energy and dipole of the stack in VASP, on 2×2 k-points (84 atoms): 620 s on 60 vCPUs (Intel Xeon).", "r²SCAN+rVV10 energy and dipole of the stack's lower sheet in VASP, on 2×2 k-points (36 atoms): 554 s on 60 vCPUs (AMD EPYC).", "r²SCAN+rVV10 energy and dipole of the stack's upper sheet in VASP, on 2×2 k-points (48 atoms): 647 s on 60 vCPUs (AMD EPYC)."]}